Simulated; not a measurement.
{"formula": "Hf4C2S", "space_group": "R-3m", "property": "orbital make-up of the electronic states", "method": {"name": "r²SCAN, with Löwdin's projections of the states", "program": "our DFT code", "known_error": "In our tests on 61 crystals, our DFT code and VASP agreed within 0.05 eV on a centre and 1 point on a share nine times in ten, but another choice of orbitals often changes a share by 10 to 60% of itself, and typically moves a centre by 0.1 eV, or by 0.3 for an early metal's d and 0.7 for a metal's p."}, "notes": ["Our DFT code projects the states on free atoms' orbitals, made orthogonal by Löwdin's method, and our own script averages over energy, so counts and shares are approximate.", "A shell's centre is the mean energy of the middle 80% of its filled states, over all its element's atoms, and its marks are the means around their 10% and 90% points. Its count includes its share of the bonds, so a formally empty shell has one too.", "Energies are from the Fermi level, and states are counted down to −17 eV. A shell may have gaps between its marks, so its centre is a mean and needn't be a level. Weight in a distant band can pull a mark far out, and the centre too.", "Densities of states are of both spins, and are converged to about 5%, except beside narrow peaks and in dips. Those at the Fermi level are averaged over about 0.1 eV, so beside a steep edge they take in its tail.", "The rest of the states lies in shells that aren't named, such as most elements' outer s, or in no orbital, as between the atoms. Most metals' empty p shells aren't projected on, so their neighbours' counts and shares take in part of that weight.", "These states are calculated without spin–orbit coupling, which would split Hf 5d."], "caution": "The crystal's structure or ground state is in some doubt; see the notes after the results.", "values": {"filled_shells": {"Hf 5d": {"electrons_per_atom": 2.9, "centre_eV": -3.35, "lower_mark_eV": null, "upper_mark_eV": -0.7}, "C 2p": {"electrons_per_atom": 3.4, "centre_eV": -3.86, "lower_mark_eV": -5.5, "upper_mark_eV": -2.7}, "S 3p": {"electrons_per_atom": 4.7, "centre_eV": -5.68, "lower_mark_eV": -7.4, "upper_mark_eV": -3.3}}, "states_at_the_fermi_level_per_eV_per_atom": 0.26, "mean_states_per_eV_per_atom_in_ranges_from_the_fermi_level": {"−1.5 to 0 eV": 0.4, "−0.3 to 0 eV": 0.23, "0 to 0.3 eV": 0.39, "0 to 1.5 eV": 0.44}, "shares_at_the_fermi_level_percent": {"Hf 5d": 81, "C 2p": 7, "S 3p": 2, "the rest": 10}, "states_at_the_fermi_level_per_eV_per_atom_of_its_element": {"Hf 5d": 0.37, "C 2p": 0.068, "S 3p": 0.031}}, "structure": {"cell": {"a": 3.345, "c": 33.751}, "sites": [["Hf", "6c", 0, 0, 0.1271], ["Hf", "6c", 0, 0, 0.2789], ["C", "6c", 0, 0, 0.4218], ["S", "3a", 0, 0, 0]], "relaxed_in": "r²SCAN", "starting_structure": "a calculated one from the Alexandria database"}, "ground_state": {"method": "r²SCAN", "program": "our DFT code", "energy_above_hull_meV_per_atom": 39, "magnetic_order": "ferromagnetic", "kind_of_order_is_decided_in_this_method": false}, "notes_on_the_results": {"notes": ["Part of Hf 5d lies far down, among the s bands, which pull its lower mark down to −9.4 eV, so that isn't given as a value.", "Within 1.5 eV of the Fermi level the density of states, per eV and atom and averaged over about 0.1 eV, is highest (0.69) at +1.20 eV. Within 1.5 eV of the Fermi level it is lowest (0.16) at −0.35 eV.", "The remaining notes are on the crystal's structure and ground state.", "The magnetic order is undecided, since a rougher run with opposed spins, which are slight within the atomic spheres, ended near or below parallel spins and wasn't followed up. DFT often gives a metal weak moments that the real one lacks, so this one's may not be real."]}, "run_times": {"this_property": ["Our DFT code, r²SCAN single point with density of states (7 atoms, 12×12×12 k-mesh, 23×23×23 k-mesh for the density of states, spin-polarised): 1.9 min on 16 vCPUs (AMD EPYC)."]}}